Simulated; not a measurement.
{"formula": "Y2CoRhO6", "space_group": "P2_1/c", "property": "magnetic ground state among collinear orders", "method": {"name": "r²SCAN+U (U = 2.3 eV on Co)", "program": "dft", "known_error": "On oxides and halides with a U in our tests, it told rightly whether a magnet has a net moment or is an antiferromagnet in 158 of 184, missed measured ordered moments by 0.3 μB on average, and gave an order to 10 of 11 that really have none. Its competing phases and elements may have used any of our builds. Put on one zero, their energies agreed within 0.13 meV per atom in nine of ten, but about one magnetic run in fifty ended in another state."}, "notes": ["In a compound of low-spin Fe, Co or Ni without moments, the gap in r²SCAN+U can be too wide as well as too narrow."], "caution": "Some of these results are doubtful; see the notes after them.", "structure": {"cell": {"a": 5.185, "b": 5.59, "c": 9.139, "beta": 125.08}, "sites": [["Y", "4e", 0.2259, 0.0775, 0.7497], ["Co", "2a", 0, 0, 0], ["Rh", "2d", 0.5, 0, 0.5], ["O", "4e", 0.12, 0.2036, 0.4421], ["O", "4e", 0.2524, 0.6863, 0.4459], ["O", "4e", 0.3574, 0.0393, 0.2422]], "relaxed_in": "r²SCAN+U (U = 2.3 eV on Co)", "starting_structure": "a calculated one from the Alexandria database"}, "values": {"magnetic_order": "none", "kind_of_order_is_decided_in_this_method": true, "net_moment_μB_per_formula_unit": 0.0, "list_of_orders": [{"order": "parallel spins (2.6 μB on Co and 0.5 μB on Rh)", "energy_meV_per_magnetic_atom": 0}, {"order": "spins opposed in half of the Co–Rh pairs at 3.79 Å and none at 3.88 Å (2.6 μB on Co and 0.5 μB on Rh)", "energy_meV_per_magnetic_atom": 6.2}, {"order": "spins opposed in none of the Co–Rh pairs at 3.79 Å and half at 3.88 Å (2.6 μB on Co and 0.5 μB on Rh)", "energy_meV_per_magnetic_atom": 10.5}, {"order": "spins opposed in half of the Co–Rh pairs at 3.79 Å and half at 3.88 Å (2.6 μB on Co and 0.5 μB on Rh)", "energy_meV_per_magnetic_atom": 10.6}, {"order": "Co opposed to Rh (spins opposed in all of the Co–Rh pairs at 3.79 Å and all at 3.88 Å) (2.5 μB on Co and 0.4 μB on Rh)", "energy_meV_per_magnetic_atom": 22}]}, "ground_state": {"method": "r²SCAN+U", "program": "dft", "energy_above_hull_meV_per_atom": 24}, "notes_on_the_results": {"notes": ["By their coarse meshes of k-points, the list's energies can be several meV off.", "This is the lowest state found from 21 collinear starts. The list's distances and energies, per Co or Rh atom, are from rougher runs with fewer k-points, on the structure relaxed from parallel spins. With the two compared states relaxed and with the full k-points, this state lies 28 meV per Co or Rh atom below parallel spins. The list leaves out further states, from +10.7 up. In the list, the states at 0, +6.2, +10.6 and +22 are metals."]}}